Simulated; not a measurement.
{"formula": "Rb4Pu3O10", "space_group": "P2_1/c", "property": "orbital make-up of the electronic states", "method": {"name": "r²SCAN+U (U = 1 eV on Pu), with Löwdin's projections of the states", "program": "dft", "known_error": "We haven't tested it with a U on an f shell, and without a U another choice of orbitals often changes a share by 10 to 60% of itself, and typically moves a centre by 0.1 eV, or by 0.3 for an early metal's d and 0.7 for a metal's p."}, "notes": ["The DFT code projects the states on free atoms' orbitals, made orthogonal by Löwdin's method, and our own script averages over energy, so counts and shares are approximate.", "A shell's centre is the mean energy of the middle 80% of its filled states, over all its element's atoms, and its marks are the means around their 10% and 90% points. Its count includes its share of the bonds, so a formally empty shell has one too.", "What a shell has below the lowest energy that is counted, as in the 2s bands of N, O and F, is left out, so its count can be short.", "Energies are from the valence-band top, and states are counted down to −12 eV, or −17 for Rb 4p. A shell may have gaps between its marks, so its centre is a mean and needn't be a level. Weight in a distant band can pull a mark far out, and the centre too.", "The U lowers the filled states of the shell that it acts on and raises the empty ones, so these figures depend on its size.", "In reality the 5f states of Pu are much changed by spin–orbit coupling and by correlation, which are left out, so their figures are only a rough guide.", "The shares of the highest filled and the lowest empty state are means over any states that are degenerate with them. Those within 0.3 eV can differ, since a flatter band nearby can outweigh that state.", "The rest of the states lies in shells that aren't named, such as most elements' outer s, or in no orbital, as between the atoms. Most metals' empty p shells aren't projected on, so their neighbours' counts and shares take in part of that weight.", "The d shell of Pu is wide enough to take in part of the neighbours' states, so its weight in the filled states can be too high.", "These states are calculated without spin–orbit coupling, which would split Rb 4p.", "The remaining notes are on the crystal's structure and ground state.", "The crystal's structure is within 0.1 Å of space group Cmce.", "The ground state's band edges weren't searched for again with spin–orbit coupling, so its gap with that may be too wide. The ground state's two gaps alone don't show whether spin–orbit coupling has inverted the bands.", "With spin–orbit coupling a gap in r²SCAN+U is usually too narrow, unless the bands are inverted, so it needn't be nearer the real one than the gap without.", "r²SCAN+U can choose the wrong magnetic order, or give one to a crystal that really has none."], "caution": "The crystal's structure or ground state is in some doubt; see the notes after the results.", "structure": {"cell": {"a": 15.866, "b": 6.145, "c": 6.146, "beta": 101.1}, "sites": [["Rb", "4e", 0.1377, 0.0009, 0.5685], ["Rb", "4e", 0.4118, 0.5005, 0.2056], ["Pu", "2a", 0, 0, 0], ["Pu", "4e", 0.2783, 0.5, 0.6386], ["O", "4e", 0.0009, 0.2481, 0.2469], ["O", "4e", 0.1542, 0.003, 0.0746], ["O", "4e", 0.2794, 0.2367, 0.9], ["O", "4e", 0.2795, 0.7368, 0.8793], ["O", "4e", 0.4004, 0.5031, 0.7021]], "relaxed_in": "r²SCAN+U (U = 1 eV on Pu)", "starting_structure": "a calculated one from the Alexandria database"}, "values": {"filled_shells": {"Rb 4p": {"electrons_per_atom": 5.9, "centre_eV": -10.43, "lower_mark_eV": -10.9, "upper_mark_eV": -9.9}, "Pu 6d": {"electrons_per_atom": 1.6, "centre_eV": -4.1, "lower_mark_eV": -6.9, "upper_mark_eV": -2.6}, "Pu 5f": {"electrons_per_atom": 4.8, "centre_eV": -2.44, "lower_mark_eV": -4.0, "upper_mark_eV": -0.6}, "O 2p": {"electrons_per_atom": 4.6, "centre_eV": -3.19, "lower_mark_eV": -4.7, "upper_mark_eV": -1.6}}, "shares_within_0.3_eV_of_the_valence_band_top_percent": {"Pu 5f": 69, "O 2p": 27, "Pu 6d": 1, "the rest": 3}, "shares_within_0.3_eV_of_the_conduction_band_bottom_percent": {"Pu 5f": 80, "O 2p": 15, "Pu 6d": 1, "the rest": 3}, "shares_of_the_highest_filled_state_percent": {"Pu 5f": 71, "O 2p": 26, "the rest": 3}, "shares_of_the_lowest_empty_state_percent": {"Pu 5f": 92, "O 2p": 5, "the rest": 3}, "other_spins_edge_below_the_valence_band_top_eV": 1.02, "other_spins_edge_above_the_conduction_band_bottom_eV": 0.6, "top_and_bottom_have_opposite_spins": false}, "ground_state": {"method": "r²SCAN+U", "program": "dft", "energy_above_hull_meV_per_atom": 52, "magnetic_order": "ferromagnetic", "kind_of_order_is_decided_in_this_method": false}, "notes_on_the_results": {"notes": ["The highest energy at which Rb 4p holds most of the states is −9.95 eV, and the next band begins 4.40 eV above that.", "The remaining notes are on the crystal's structure and ground state.", "The crystal's relaxation began in space group I4/mmm with 17 atoms in the primitive cell, and didn't keep that symmetry.", "The ground state's moments on plutonium are the spins alone, without the orbital moments that spin–orbit coupling brings. The real moments on plutonium, and their order, may be quite different, or they may vanish.", "The magnetic order is undecided, since an order that lay near or below parallel spins in rougher runs has no final run on this structure.", "The electrons with a U may settle in several states, and this is the lowest that a search found in this cell. An order of f orbitals can distort a crystal far more here than it really does."]}, "run_times": {"this_property": ["r²SCAN+U single point with density of states (34 atoms, 75 k-points, 324-point k-mesh for the density of states, spin-polarised): 15 min on 16 vCPUs (Intel Xeon)."]}}